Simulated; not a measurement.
{"formula": "K5BiCl8", "space_group": "I-4", "property": "electric field gradients and quadrupole couplings", "method": {"name": "r²SCAN+rVV10", "program": "dft", "known_error": "In our tests on 74 crystals, 83 quadrupole couplings of various elements lay typically 10% from the measured ones, and within 25% four times in five, though small ones can be far off."}, "notes": ["The gradients are for atoms at rest. Vzz is the tensor's principal value of largest size. A coupling is the size of eQVzz/h, for the isotope's tabulated quadrupole moment Q (Stone, IAEA, INDC(NDS)-0833, 2021, and for Bi arXiv:2503.19488). A site's number counts its element's sites in the structure's order. The gradients are calculated with harder PAW data than usual, which can change the gradients at elements other than Bi by about a tenth.", "Spin–orbit coupling is left out, which can move the gradients at and beside Bi. In our tests it moved some heavy elements' by next to nothing, and Bi's in Bi₂Se₃ by over half.", "The remaining notes are on the crystal's structure and ground state.", "Without spin–orbit coupling, the gap in r²SCAN+rVV10 of a compound of Pb, Bi or Po can be far wider than the real one, as it is in PbTe and Bi₂Te₃.", "With spin–orbit coupling a gap in r²SCAN+rVV10 is usually too narrow, so it needn't be nearer the real one than the gap without."], "caution": "Some of these results are doubtful; see the notes after them.", "structure": {"cell": {"a": 9.043, "c": 9.141}, "sites": [["K", "2a", 0, 0, 0], ["K", "8g", 0.119, 0.2542, 0.6382], ["Bi", "2c", 0, 0.5, 0.25], ["Cl", "8g", 0.0696, 0.2038, 0.311], ["Cl", "8g", 0.0686, 0.3309, 0.9733]], "relaxed_in": "r²SCAN+rVV10", "starting_structure": "a calculated one from the Alexandria database"}, "values": {"sites": {"K1": {"Vzz_1e21_V_per_m2": 2.4, "asymmetry": 0.0, "isotope": "39K", "quadrupole_coupling_size_MHz": 3.5, "highest_NQR_line_MHz": 1.75}, "K2": {"Vzz_1e21_V_per_m2": -1.03, "asymmetry": 0.92, "isotope": "39K", "quadrupole_coupling_size_MHz": 1.5, "highest_NQR_line_MHz": 0.85}, "Bi": {"Vzz_1e21_V_per_m2": 12.2, "asymmetry": 0.0, "Vzz_axis": "along c", "isotope": "209Bi", "quadrupole_coupling_size_MHz": 125, "highest_NQR_line_MHz": 20.8}, "Cl1": {"Vzz_1e21_V_per_m2": 9.71, "asymmetry": 0.21, "isotope": "35Cl", "quadrupole_coupling_size_MHz": 19.2, "highest_NQR_line_MHz": 9.67}, "Cl2": {"Vzz_1e21_V_per_m2": 7.35, "asymmetry": 0.3, "isotope": "35Cl", "quadrupole_coupling_size_MHz": 14.5, "highest_NQR_line_MHz": 7.37}}}, "ground_state": {"method": "r²SCAN+rVV10", "program": "dft", "energy_above_hull_meV_per_atom": 30, "magnetic_order": "none"}, "notes_on_the_results": {"notes": ["By Löwdin's projections, Bi's p orbital along the axis of Vzz holds 0.58 electrons, and the two across it 0.60 each on average. These counts move charge from anions to cations, so they compare only between sites with like neighbours, and to about 0.03 electron. In our tests an imbalance of under 0.2 electron followed the gradient poorly.", "Where the asymmetry is near 1, Vzz's sign and axis say little."]}, "run_times": {"this_property": ["r²SCAN+rVV10 single point with electric field gradients (14 atoms, 96 k-points, 800 eV cutoff): 87 s on 4 vCPUs (Intel Xeon).", "r²SCAN+rVV10 single point (14 atoms, 96 k-points): 51 s on 4 vCPUs (Intel Xeon).", "Together these used 9.2 vCPU-minutes."]}}